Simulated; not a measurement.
{"formula": "Ag2CuGeS4", "space_group": "I-4", "property": "surface energy and work function", "of": {"face": "(0 0 1)", "terminations": ["Ag (out of AgCu), with 2 S at 1.31 Å beneath it as cut", "Cu (out of AgCu), with 2 S at 1.31 Å beneath it as cut"]}, "method": {"name": "r²SCAN on a slab", "program": "dft", "known_error": "In our r²SCAN tests, work functions were 0.2 eV too low on average and up to 0.7 (37 faces of 16 crystals), and five elements' mean surface energies within 21% of measurement; compounds' are untested."}, "notes": ["The surface stress is rough: in our test on one face of a metal, it went from 0.8 to 1.9 N/m with the mesh and the thickness.", "The cut shares one plane's atoms unevenly between the two sides, and a face that ends in a whole plane can have very different values.", "The cut breaks 6.3 Ag–S (2.51 Å) and 6.3 Cu–S (2.27 Å) bonds per nm², for the two new faces together.", "The slab's two sides differ, so its energy and stress are their means, and any pair of numbers is in the order of the terminations.", "The slab is bare and stoichiometric. A learned potential (PET-OMat) chose its cut and starting positions, from which r²SCAN relaxed it, with its middle held. A reconstruction may have been missed, and no other thickness was tried."], "caution": "Some of these results are doubtful; see the notes after them.", "values": {"mean_surface_energy_J_per_m2": 0.41, "work_function_eV": [5.8, 5.95], "mean_tensile_surface_stress_averaged_over_directions_N_per_m": -0.2, "outer_atoms_move_out_from_slab_middle_A": [{"Ag": -1.04}, {"Cu": -1.25}]}, "structure": {"cell": {"a": 5.63, "c": 10.469}, "sites": [["Ag", "2a", 0, 0, 0], ["Ag", "2c", 0, 0.5, 0.25], ["Cu", "2b", 0, 0, 0.5], ["Ge", "2d", 0, 0.5, 0.75], ["S", "8g", 0.2098, 0.2539, 0.6252]], "relaxed_in": "r²SCAN", "starting_structure": "a calculated one from the Alexandria database", "slab": {"atoms": 24, "thickness_A": 15.7, "surface_cell": {"a": 5.63, "b": 5.63, "gamma": 90.0}}}, "ground_state": {"method": "r²SCAN", "program": "dft", "energy_above_hull_meV_per_atom": 18, "magnetic_order": "none", "kind_of_order_is_decided_in_this_method": false}, "notes_on_the_results": {"notes": ["Relaxing moves Cu atoms by up to 1.2 Å, so the values are of a face that has rearranged, and may no longer end as it was cut.", "The remaining notes are on the crystal's structure and ground state.", "The magnetic order is undecided, since the lowest states are too close to rank with confidence."]}, "run_times": {"this_property": ["The learned potential PET-OMat, first guess at the structure, which DFT may not use (8 atoms): 7 s on 4 vCPUs (AMD EPYC).", "The learned potential PET-OMat, screening and relaxations of candidate slabs, 3 runs (at most 112 atoms): from 61 s (1 face) to 6.1 min (14 faces) on 16 vCPUs (AMD EPYC), summing to 8.5 min.", "r²SCAN relaxation in a fixed cell, 6 runs (cell with vacuum): from 63 s (24 atoms, 42 k-points, 5 steps) to 5.5 min (48 atoms, 18 k-points, 7 steps) on 16 vCPUs (Intel Xeon), summing to 15 min.", "r²SCAN single point, 12 runs: from 42 s (8 atoms, 1,377 k-points) to 5.0 min (48 atoms, 45 k-points, cell with vacuum) on 16 vCPUs (Intel Xeon), summing to 28 min.", "Together these used 14 vCPU-hours.", "These runs were for 6 cuts of its faces together."]}}